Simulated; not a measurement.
{"formula": "Pd6AuAs", "space_group": "C2/m", "property": "Mössbauer parameters", "of": {"nucleus": "197Au"}, "method": {"name": "r²SCAN", "program": "dft", "known_error": "Those of linear gold(I) were 11 to 38% too small, and those of square-planar gold(III) up to 1.9 mm/s off, most of all where the measured one is near zero."}, "notes": ["Spin–orbit coupling is left out, which can move the gradients at and beside Au. In our tests it moved some heavy elements' by next to nothing, and Bi's in Bi₂Se₃ by over half."], "values": {"sites": {"Au": {"isomer_shift_mm_per_s": null, "quadrupole_splitting_mm_per_s": -0.65, "Vzz_1e21_V_per_m2": -6.13, "asymmetry": 0.04, "Vzz_axis": "at 19° to its shortest bond (to Pd)"}}}, "structure": {"cell": {"a": 9.042, "b": 4.267, "c": 6.902, "beta": 112.21}, "sites": [["Pd", "4i", 0.219, 0, 0.3802], ["Pd", "4i", 0.2472, 0, 0.8572], ["Pd", "4i", 0.4828, 0, 0.2745], ["Au", "2a", 0, 0, 0], ["As", "2c", 0, 0, 0.5]], "relaxed_in": "r²SCAN", "starting_structure": "a calculated one from the Alexandria database"}, "ground_state": {"method": "r²SCAN", "program": "dft", "energy_above_hull_meV_per_atom": 50, "magnetic_order": "none"}, "notes_on_the_results": {"notes": ["The parameters are for atoms at rest. Velocities are for the γ ray of 77.3 keV. The splitting has the sign of eQVzz, for the ground level's tabulated quadrupole moment Q of +547 mb (Stone, IAEA, INDC(NDS)-0833, 2021).", "At Au the isomer shift comes out as +1.07 mm/s.", "By Löwdin's projections in the DFT code, Au's d orbitals hold 9.71 electrons, and dxy + dx²−y² − (dxz + dyz)/2 − dz² is +0.02, with z along the axis of Vzz. These counts move charge from anions to cations, so they compare only between sites with like neighbours, and to about 0.03 electron. A positive imbalance makes Vzz more positive, but uneven p orbitals, which aren't counted, often outweigh it.", "The isomer shift is against a source in Pt, from the density at the nucleus by a straight line that is fitted to the measured shifts of 12 sites. It misses those by nearly a fifth of their range, so the shift isn't given as a value."]}, "run_times": {"this_property": ["r²SCAN single point with electric field gradients (8 atoms, 3,200 k-points): 57 s on 16 vCPUs (Intel Xeon).", "r²SCAN single point with electric field gradients on a coarser k-mesh as a check (8 atoms, 1,536 k-points): 2.7 min on 4 vCPUs (Intel Xeon).", "r²SCAN single point (8 atoms, 720 k-points): 17 s on 16 vCPUs (AMD EPYC).", "Together these used 31 vCPU-minutes."]}}